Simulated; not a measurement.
{"property": "capture of carriers at a defect's level", "host": "α-Al₂O₃", "formula": "Al2O3", "space_group": "R-3c", "defect": "C on a site of Al next to C on a site of Al", "symbol": "C_Al–C_Al", "level": "(+1/0)", "series": ["Capture at the levels of C_Al–C_Al in α-Al₂O₃", "Capture at the (+1/0) level of C_Al in α-Al₂O₃, alone and with a neighbouring defect"], "method": "Every value is calculated by DFT, and not measured, in our plane-wave PAW DFT code. Each is under its method's name: the screened hybrid HSE06; DD-r²SCAN, which is r²SCAN with a share of 1/ε∞ = 0.322 of unscreened exact exchange; the middle-range hybrid HISS; or plain r²SCAN, whose gap is too narrow. The cell has 190 sites, on r²SCAN's lattice, with one mean-value k-point and smooth cutoffs centred on 510 eV (HSE06 and HISS) and 540 eV (DD-r²SCAN and r²SCAN). Each charge's start came from a search of many sites, shapes and spins in r²SCAN and HSE06, on an earlier build. HSE06 relaxed those starts. To find two states that a downhill path joins, one charge's structure is then given the other charge and relaxed. Each method relaxed both states at those spins, and followed each along the line through the minima, with closed shells kept unpolarised. Lower electronic states were searched for at both minima's structures, and not at the other points. The points take a looser SCF tolerance than the default, which moved a test's energy by under 0.2 meV. Where the carrier leaves its orbital on the defect, the difference of the two curves is extended as a straight line. Levels have Kumagai and Oba's correction (Phys. Rev. B 89, 195205), and count from that method's own band edges. The ions beyond the cell are added, as a second vibration that a point charge displaces, to the relaxation energies, Huang–Rhys factors, light, barriers and cross-sections. Cross-sections follow Alkauskas, Yan and Van de Walle (Phys. Rev. B 90, 075202), on each method's anharmonic curves. All take HSE06's electron–phonon coupling with the bands within 26 meV of the edge, uncorrected for the cell's charge, and a point charge's Sommerfeld factor at HSE06's harmonic mean mass. That analysis is by our own code. There is no spin–orbit coupling, dispersion term, vibrational entropy or narrowing of the gap by vibrations.", "lab_check": {"result": "This kind missed most of the marks that were set before it was compared with measurements. Only its levels passed. The figures are HSE06's, mostly for Si, Ge and GaN, and no gate oxide or silicon nitride was checked.", "levels": "Passed in HSE06 and DD-r²SCAN, and missed in the other two. 55 of 57 were found, and missed by 0.13 eV on average (10% of the gap), and by up to 0.67. DD-r²SCAN's missed by 0.13, HISS's by 0.18 and r²SCAN's by 0.28. Differences within a host missed by 0.14 eV, which is 90% of their mean size, though those over 0.2 eV had the right sign in 93% of pairs. The only three in oxides (Ga₂O₃ and ZnO) were all about 0.4 eV too shallow (34 to 71% of their depth). HSE06's gaps of GaN and AlN are 8% too narrow, and the other hybrids' 5 to 16% too wide. Oxides' gaps may be further off.", "relaxation_energies": "Missed. 20 were too large by 0.17 eV on average (53% of the measured mean), as an offset and not a factor, and the other hybrids' were larger still. In GaN about 0.07 eV of that comes from how the measured ones are defined. Changes within a host were good to 28%, and those over 0.1 eV had the right sign in 96% of pairs. Ten phonon energies were 37% too low, largely as they leave out the ions beyond the cell.", "light": "Missed. All 16 energies were too low, by 0.45 eV on average (17%; DD-r²SCAN's missed by 12% and HISS's by 11%) and by up to 1.3 in ZnO, though changes over 0.2 eV within a host all had the right sign. Ten widths in GaN were within 11% on average, but their order was unreliable.", "cross_sections": "Missed badly. 30 of 44 got a value. The 16 that release under three times their relaxation energy were off by a median factor of 10, and by up to 10⁵. The other 14 were off by a median factor of about 6,000, and by up to 10¹⁰ or more, nearly all too low, as were all 7 at attractive centres.", "barriers": "Missed. The cross-sections' own had a value for only 11, which missed by 0.02 eV on average, or as much as their size. Of the 16 classical barriers on the curves, 8 were under 0.1 eV, and the rest were 0.12 to 2.3 eV. So a high barrier or a small cross-section here doesn't show that the real capture is slow."}, "known_error": "A random sample, of 69 levels of 25 defects, was repeated in HSE06 in a cell about twice as large, at one k-point. In gaps over 2 eV the levels moved by 0.3% of the gap on average, the relaxation energies by 1.5% of their mean and the barriers by 5% of theirs. In narrower gaps those were 1.3%, 7% and 27%, the last mostly in a few cases. Cross-sections typically moved under twofold, but at worst by over 10⁵ (in Ge). By the later, fuller set of those repeats, about one in nine distances between the minima, and one in seven Huang–Rhys factors, moved by 10% or more. Searching 26 crossings in all coordinates changed their barriers by about 20% of their mean, and lowered 5 by over 0.1 eV. In a small cell, VASP's HSE06 repeated 172 sums of the two relaxation energies to 0.3% of their mean in the wider gaps, and to 0.5% in the narrower. In one more it ended in another electronic state, and was 55% higher. A barrier that rests on an extended curve is rough. Searching 61 defects again, with three times the random moves, found a lower state at 7 of their 183 stable charges (4%).", "definitions": "Q is the mass-weighted distance along the straight line from the higher charge's minimum (x = 0) to the lower's (x = 1). A charge's relaxation energy is its energy at the other's structure above its own minimum. Its phonon energy is from the cell's curvature along Q about that minimum, and its Huang–Rhys factor counts the phonons in its relaxation. A barrier on the curves is the least classical energy at which the two states meet, with the carrier at its band's edge. Tunnelling or a crossing off the line can make a real activation energy far lower, and a repulsive centre's field adds to it. Marcus's is (released − λ)²/4λ, for the mean relaxation energy λ, where the two are within twofold. A capture is inverted if it releases more than the final charge's relaxation energy. Light's energies are vertical ones, between the level and that band's edge. They're given where they lie in the gap and both charges keep the carrier on the defect, and don't show that it glows. A width is at half height, for a Gaussian. It takes one vibration along the line for all those in the cell, and so is narrower than they would give wherever soft and stiff ones both take part. A cross-section is for direct capture by many phonons alone, into one final structure, and is the coefficient over √(3kT/m), with the density-of-states mass. It leaves out capture through excited or hydrogen-like states, other vibrations, Auger capture and light, so a real one can be far larger. The carrier is taken to be in its band, though many oxides trap holes by themselves. A host's atom between the sites, with an empty site beside it, has sometimes just swung aside by about 1 Å, with its bonds whole. A small v is a vacancy.", "notes_with_values_in_HSE06_unless_they_name_another_method": ["Some of these results are doubtful; see the notes after them."], "band_gap_eV": {"HSE06": 8.11, "DD-r²SCAN": 10.15, "HISS": 9.45, "r²SCAN": 7.15}, "level_above_valence_band_eV": {"HSE06": 1.07, "DD-r²SCAN": 2.16, "HISS": 1.61, "r²SCAN": 0.43}, "distance_between_the_minima_u½Å": {"HSE06": 1.47, "DD-r²SCAN": 1.59, "HISS": 1.59, "r²SCAN": 1.12}, "longest_move_of_an_atom_Å": {"HSE06": 0.16, "DD-r²SCAN": 0.18, "HISS": 0.18, "r²SCAN": 0.11}, "part_of_each_relaxation_energy_from_ions_beyond_the_cell_eV": 0.39, "states": [{"charge": 1, "net_spin_μB": 1, "structure_in_HSE06": "One Al lies between the sites, with 6 O at 1.90 to 1.93 Å. One C lies 0.96 Å from a 6-fold site of Al, with 3 O at 1.39 Å and 1 C at 1.52 Å. One C lies 0.56 Å from a 6-fold site of Al, with 3 O at 1.42 Å and 1 C at 1.52 Å. A 6-fold site of Al is empty, 1.87 Å from the Al and 5.54 Å from the C. A 6-fold site of Al is empty, 1.98 Å from the Al, 1.69 Å from the C and 3.21 Å from the C. The two empty sites are 3.85 Å apart.", "relaxation_energy_eV": {"HSE06": 1.12, "DD-r²SCAN": 1.59, "HISS": 1.58, "r²SCAN": 0.65}, "phonon_energy_meV": {"HSE06": 61, "DD-r²SCAN": 63, "HISS": 64, "r²SCAN": 50}, "Huang_Rhys_factor": {"HSE06": 16.0, "DD-r²SCAN": 22.0, "HISS": 22.0, "r²SCAN": 8.7}}, {"charge": 0, "net_spin_μB": 0, "structure_in_HSE06": "One Al lies between the sites, with 6 O at 1.91 to 1.93 Å. One C lies 0.96 Å from a 6-fold site of Al, with 3 O at 1.39 Å and 1 C at 1.52 Å. One C lies 0.56 Å from a 6-fold site of Al, with 3 O at 1.42 Å and 1 C at 1.52 Å. A 6-fold site of Al is empty, 1.87 Å from the Al and 5.54 Å from the C. A 6-fold site of Al is empty, 1.98 Å from the Al, 1.69 Å from the C and 3.21 Å from the C. The two empty sites are 3.85 Å apart.", "relaxation_energy_eV": {"HSE06": 1.52, "DD-r²SCAN": 1.71, "HISS": 1.72, "r²SCAN": 1.06}, "phonon_energy_meV": {"HSE06": 68, "DD-r²SCAN": 69, "HISS": 69, "r²SCAN": 68}, "Huang_Rhys_factor": {"HSE06": 20.0, "DD-r²SCAN": 23.0, "HISS": 23.0, "r²SCAN": 13.0}}], "electron_capture": {"reaction": "C_Al–C_Al(+1) + e⁻ → C_Al–C_Al(0)", "centre": "attractive", "energy_released_eV": {"HSE06": 7.04, "DD-r²SCAN": 7.99, "HISS": 7.84, "r²SCAN": 6.72}, "barrier_on_the_curves_eV": {"HSE06": "over 2.5", "DD-r²SCAN": "over 2.5", "HISS": "over 2.5", "r²SCAN": "over 2.5"}, "Marcus's_barrier_eV": {"HSE06": "over 2.5", "DD-r²SCAN": "over 2.5", "HISS": "over 2.5", "r²SCAN": "over 2.5"}, "emitted_light_eV": {"HSE06": 5.52, "DD-r²SCAN": 6.28, "HISS": 6.12, "r²SCAN": 5.66}, "its_width_at_0_K_eV": {"HSE06": 0.81, "DD-r²SCAN": 0.84, "HISS": 0.84, "r²SCAN": 0.75}, "absorbed_light_that_frees_the_carrier_eV": {"DD-r²SCAN": 9.58, "HISS": 9.41}, "doubts_on_the_cross_section": "In HSE06 the capture releases over three times its relaxation energy, where one vibration gives far too little, and other routes usually take over. An attractive centre often captures much faster through its hydrogen-like states.", "direct_multiphonon_cross_section_at_300_K_cm²": {"HSE06": "under 1e-24", "DD-r²SCAN": "under 1e-24", "HISS": "under 1e-24", "r²SCAN": "under 1e-24"}, "in_HSE06": {"coupling_eV_per_u½Å": 0.0098, "coupling_taken_at": "C_Al–C_Al(+1)", "Sommerfeld_factor_at_300_K": 10.0}}, "hole_capture": {"reaction": "C_Al–C_Al(0) + h⁺ → C_Al–C_Al(+1)", "centre": "neutral", "energy_released_eV": {"HSE06": 1.07, "DD-r²SCAN": 2.16, "HISS": 1.61, "r²SCAN": 0.43}, "barrier_rests_on_an_extended_curve_in": "HSE06 and DD-r²SCAN", "barrier_on_the_curves_eV": {"HSE06": 0.01, "DD-r²SCAN": 0.06, "HISS": 0.0, "r²SCAN": 0.02}, "Marcus's_barrier_eV": {"HSE06": 0.01, "DD-r²SCAN": 0.04, "HISS": 0.0, "r²SCAN": 0.05}, "emitted_light_eV": {"DD-r²SCAN": 0.57}, "absorbed_light_that_frees_the_carrier_eV": {"HSE06": 2.6, "DD-r²SCAN": 3.87, "HISS": 3.33, "r²SCAN": 1.49}, "direct_multiphonon_cross_section_at_300_K_cm²": {"HSE06": 1.2e-14, "DD-r²SCAN": 4.8e-15, "HISS": 1.5e-14, "r²SCAN": 7.1e-15}, "its_range_among_the_hybrids_in_decades": 0.5, "in_HSE06": {"coupling_eV_per_u½Å": 0.051, "coupling_taken_at": "C_Al–C_Al(+1)", "Sommerfeld_factor_at_300_K": 1.0, "coefficient_at_300_K_cm³_per_s": 9.7e-08, "cross_section_cm²": {"150 K": 1.8e-14, "450 K": 9.3e-15}, "its_activation_energy_near_300_K_eV": -0.02}}, "agreement_between_methods": {"the_level_lies": {"in the gap's lower half": "HSE06, DD-r²SCAN, HISS and r²SCAN"}, "the_lower_barrier_on_the_curves_is": {"the hole's": "HSE06, DD-r²SCAN, HISS and r²SCAN"}, "the_electron's_capture_is": {"inverted": "HSE06, DD-r²SCAN, HISS and r²SCAN"}, "the_hole's_capture_is": {"not inverted": "HSE06 and r²SCAN", "inverted": "DD-r²SCAN and HISS"}, "range_of_λ_among_the_hybrids_as_percent_of_its_mean": 21}, "atoms_in_HSE06": {"orbital_that_takes_the_carrier": "By Löwdin's projections at x = 0.5 and one k-point, which can make like atoms differ, it has 67% on O14 (mostly p) and 10% on O16 (mostly p), and 2% on the half of the atoms that is furthest from the defect.", "bonds_and_near_distances_that_change_most_Å_from_+1_to_0": ["O17–Al3 1.935 → 2.083", "O14–Al2 1.974 → 1.828", "Al3–O14 1.892 → 1.762", "O14–Al4 1.875 → 1.763", "Al2–O15 1.889 → 2.000", "O18–Al4 1.893 → 1.991"], "columns": "atom | place at x = 0, in Å from the defect's middle | move to x = 1, in Å | moments at x = 0 and 1, in μB | Bader charges likewise", "about_those_places": "The cell is periodic, and some of these atoms lie nearer to each other, or to the defect's middle, by their images in the next cell than by these places."}, "curves_in_HSE06": {"columns": "x | Q in u½Å | the cell's energy in eV above its own minimum, of C_Al–C_Al(+1) | of C_Al–C_Al(0). Brackets mark a point that the curve leaves out, as one charge's electrons are changing their state there or before it, and a dash one that wasn't obtained.", "points": ["-1.60 | -2.36 | 2.609 | 7.183", "-1.19 | -1.75 | 1.405 | 5.112", "-0.78 | -1.15 | 0.605 | 3.449", "-0.39 | -0.57 | 0.146 | 2.126", "0.00 | 0.00 | 0.000 | 1.128", "0.25 | 0.37 | 0.059 | 0.644", "0.50 | 0.74 | 0.230 | 0.291", "0.75 | 1.11 | 0.488 | 0.074", "1.00 | 1.47 | (0.725) | 0.000", "1.35 | 1.98 | (0.980) | 0.148", "1.69 | 2.49 | – | 0.612", "2.03 | 3.00 | – | 1.414", "2.38 | 3.51 | – | 2.618"]}, "host_crystal": {"primitive_cell_Å": ["-4.7596 0.0000 0.0000", "2.3798 -4.1219 0.0000", "-2.3798 1.3740 4.3321"], "supercell_matrix": [[-2, -3, -1], [0, 2, -1], [3, 0, -1]], "nearest_image_Å": 12.7, "means_over_directions_in_r²SCAN": {"optical_permittivity": 3.1, "static_permittivity": 10.1, "mean_longitudinal_optical_phonon_meV": 108}, "masses_of_one_band_and_valley_in_HSE06": {"electron": {"density_of_states": 0.38, "harmonic_mean": 0.38}, "hole": {"density_of_states": 2.1, "harmonic_mean": 0.9}}}, "notes_on_the_results": {"notes_with_values_in_HSE06_unless_they_name_another_method": ["C_Al–C_Al(+1) is never the lowest charge (a negative U), by at least 1.74 eV: +2 and 0 are equal at 2.81 eV from the valence band's edge.", "In HSE06 the carrier changes its orbital on the defect between the minima. The curves keep to one orbital, so barriers beyond that change are less sure."]}, "run_times": ["HSE06 relaxation and search for lower electronic states in our DFT code, 3 runs (190 atoms): 17 to 28 s each on one H100.", "HSE06 in our DFT code: both charges' relaxations, the points of both curves, and the searches for lower electronic states (190 atoms): 182 s on one H100.", "HSE06 relaxation of the perfect supercell, and band edges in the primitive cell, in our DFT code (190 atoms): 22 s on one H200.", "HSE06 electron–phonon couplings with the band edges in our DFT code (190 atoms): 77 s on one H100.", "DD-r²SCAN in our DFT code: both charges' relaxations, the points of both curves, and the searches for lower electronic states (190 atoms): 269 s on one H100.", "DD-r²SCAN relaxation of the perfect supercell, and band edges in the primitive cell, in our DFT code (190 atoms): 14 s on one H200.", "HISS in our DFT code: both charges' relaxations, the points of both curves, and the searches for lower electronic states (190 atoms): 201 s on one H100.", "HISS relaxation of the perfect supercell, and band edges in the primitive cell, in our DFT code (190 atoms): 28 s on one H200.", "r²SCAN in our DFT code: both charges' relaxations, the points of both curves, and the searches for lower electronic states (190 atoms): 893 s on 32 vCPUs (AMD EPYC 9755).", "r²SCAN relaxation of the perfect supercell, and band edges in the primitive cell, in our DFT code (190 atoms): 12 s on 32 vCPUs (AMD EPYC)."]}